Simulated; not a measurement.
{"formula": "CsScMo2O8", "space_group": "P-3m1", "property": "lattice thermal conductivity", "of": {"temperature_K": 300}, "method": {"name": "the phonons' Boltzmann equation with three-phonon, four-phonon and isotope scattering, and wave-like tunnelling between branches, on forces from r²SCAN", "program": "The DFT code, phono3py 4.13 and FourPhonon 1.3, with our own scripts for the force constants", "known_error": "In our tests near 300 K, some in PBEsol, crystals that were too anharmonic for this method or had imaginary modes came out at 0.3 to 4 times the measured value."}, "notes": ["The crystal is taken as perfectly ordered, and any mixing of its elements on one kind of site, as in a solid solution, would usually lower the conductivity, and greatly if their masses differ widely.", "An element's sites are numbered in the order in which the structure lists them.", "Wavevectors q are in the reciprocal axes of the conventional cell.", "The remaining notes are on the crystal's structure and ground state.", "In a wide-gap oxide of Ti, V, Nb, Ta, Mo or W, the gap in r²SCAN is typically 0 to 15% below the measured edge of absorption, by our tests."], "caution": "Some of these results are doubtful; see the notes after them.", "values": {"conductivity_W_per_m_K": null}, "structure": {"cell": {"a": 5.837, "c": 8.083}, "sites": [["Cs", "1a", 0, 0, 0], ["Sc", "1b", 0, 0, 0.5], ["Mo", "2d", "1/3", "2/3", 0.2777], ["O", "2d", "1/3", "2/3", 0.0646], ["O", "6i", 0.1662, 0.8338, 0.3464]], "relaxed_in": "r²SCAN", "starting_structure": "a calculated one from the Materials Cloud three-dimensional crystals database, as copied in the data set Massive Atomic Diversity"}, "ground_state": {"method": "r²SCAN", "program": "dft", "energy_above_hull_meV_per_atom": 0, "magnetic_order": "none"}, "notes_on_the_results": {"notes": ["The conductivity isn't settled, since the calculation gives its phonons a mean width of 19.8% of their frequencies, counting none as over 100%, which is too wide for the method, whose limit is 8%. That width may be the method's error, since the crystal has stiff bonds, with phonons up to 986 cm⁻¹, and where such bonds swing, as in a molecular ion, this method can overstate four-phonon scattering. Without four-phonon scattering, whose calculated rates are unsure once they are so high, the mean width would be 6.1%. The fitted force constants give no imaginary phonon.", "The solution itself came to 0.73 W/(m K), as a mean over directions. That and the figures below may be far off, and count as no values. In our tests, crystals that were too anharmonic mostly came out at 0.4 to 0.9 times their measured conductivities, but CuI at 4 times. The force constants were fitted to the forces in 90 randomly displaced supercells, with Born charges found by perturbation theory with r²SCAN.", "By direction, the solution came to 0.85 W/(m K) in the plane of a and b, and 0.48 along c.", "The heat capacity is 1.59 MJ/(m³ K). In displacements as large as classical thermal motion's, the cubic forces are 15% of the harmonic ones. The strongest bonds set that figure, which says little of a loosely held atom. Over all the modes, most of which carry little heat, the phonons' widths are on average 19.8% of their frequencies, and would be 6.1% without four-phonon scattering. Four-phonon collisions make 52% of the scattering of those that carry the heat.", "Half of the heat is carried by phonons below 77 cm⁻¹, and nine tenths below 343, in a spectrum that reaches 986 and whose widest gap runs from 425 to 797. Half is carried by free paths of over 0.67 nm, in modes that hold 9.7% of the heat capacity. Half is carried by phonons that are faster than 1.9 km/s, and half by those that live longer than 0.39 ps. These medians follow whichever modes still carry the heat, so more scattering can raise them.", "By frequency, in steps of 50 cm⁻¹ from zero, the shares of the heat are 30, 30, 6, 4, 0, 8, 12 and 5%, with 5% above 400. By branch, counted from the lowest at each wavevector, the first 6 carry 9, 12, 4, 12, 5 and 9%, and the other 30 together 50%.", "These are the 8 modes with the largest shares of the heat on this mesh of 847 wavevectors, each with its number of equivalent wavevectors, its frequency, speed and lifetime, and their joint share: branch 2 at q = (1/11, 0, 0), ×6, 15 cm⁻¹, 2.3 km/s, 6.3 ps, 2.6%; branch 2 at q = (1/11, 1/11, 0), ×6, 27 cm⁻¹, 2.4 km/s, 7.0 ps, 2.3%; branch 4 at q = (1/11, 0, 1/7), ×6, 33 cm⁻¹, 3.8 km/s, 2.0 ps, 2.0%; branch 4 at q = (0, 1/11, 1/7), ×6, 32 cm⁻¹, 3.8 km/s, 1.8 ps, 1.8%; branch 1 at q = (1/11, 0, 0), ×6, 13 cm⁻¹, 2.1 km/s, 5.0 ps, 1.7%; branch 1 at q = (0, 1/11, 1/7), ×6, 17 cm⁻¹, 1.9 km/s, 3.7 ps, 0.9%; branch 2 at q = (2/11, 1/11, 0), ×12, 36 cm⁻¹, 1.8 km/s, 2.6 ps, 0.9%; branch 1 at q = (1/11, 0, 1/7), ×6, 17 cm⁻¹, 1.8 km/s, 3.6 ps, 0.8%. The modes nearest Γ also stand for the longer waves that the mesh misses, so their shares, and those of the lowest frequencies, depend on the mesh. The four-phonon rates are sampled at random, so the lifetime and share of a mode that is scattered mostly that way can be far off.", "It would be 85% higher without four-phonon scattering, the same with one isotope of each element, and 1% lower by relaxation times, which treat every collision as resisting the flow. Tunnelling between modes gives 61% of it, or 0.44 W/(m K), which is left out of the shares of the heat above. In grains of 100 nm, whose walls scatter every phonon, it is 0.72 W/(m K), or 99% as much. Of the heat in those grains, tunnelling aside, half is carried below 79 cm⁻¹ and nine tenths below 345, and the lowest three branches carry 24%. With the bulk crystal's tunnelling, the conductivity within such a grain is 0.84 W/(m K) along a, 0.84 along b and 0.48 along c. Tunnelling isn't calculated again for the mean values without four-phonon scattering, with one isotope of each element and in grains, but is held at 0.44 W/(m K).", "By the fitted force constants, the lowest optical mode at Γ is 15 cm⁻¹, moving the atoms mostly perpendicular to c, with 100% of its kinetic energy on O (100% on O2); and the lowest mode of the waves that double the cell, at A, is 23 cm⁻¹, moving the atoms mostly perpendicular to c, with 100% of its kinetic energy on O (100% on O2). Under 40 cm⁻¹ the fit can be off by tens of cm⁻¹, and can hide a weak instability.", "At 300 K its phonons are strongly damped. Heat then also shifts their frequencies, which is left out, and can change the value by a third or more. The widths and the four-phonon share may be too high, and the conductivity too low, since the crystal has stiff bonds, with phonons up to 986 cm⁻¹, and where such bonds swing, as in a molecular ion, this method can overstate four-phonon scattering.", "In its harmonic spectrum, by frozen waves, a mode at Γ or on the zone's boundary is too soft, beside the calculation's noise, to be sure of its frequency or that it's real."]}, "run_times": {"this_property": ["Drawing of randomly displaced supercells: 2 s on 4 vCPUs (AMD EPYC).", "r²SCAN single point, 60 runs: from 8 s (48 atoms, 6 k-points) to 19 s (60 atoms, 6 k-points) on 16 vCPUs (AMD EPYC), summing to 12 min.", "r²SCAN single point, 34 runs: from 16 s (48 atoms, 4 k-points) to 33 s (60 atoms, 3 k-points) on 4 vCPUs (AMD EPYC), summing to 13 min.", "r²SCAN DFPT permittivity and Born charges with their ground state (12 atoms, 48 k-points, further k-points of its own for the field's response): 13 s on 16 vCPUs (AMD EPYC).", "phono3py and FourPhonon, phonon Boltzmann transport with three-phonon scattering and randomly sampled four-phonon processes, after a fit of force constants to given forces (12 atoms, 847 three-phonon q-points): 6.0 min on 16 vCPUs (AMD EPYC).", "Together these used 5.8 vCPU-hours."]}}